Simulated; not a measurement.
{"formula": "BiP", "space_group": "C2/m", "property": "electric field gradients and quadrupole couplings", "method": {"name": "r²SCAN+rVV10", "program": "dft", "known_error": "In our tests on 74 crystals, 83 quadrupole couplings of various elements lay typically 10% from the measured ones, and within 25% four times in five, though small ones can be far off."}, "notes": ["The gradients are for atoms at rest. Vzz is the tensor's principal value of largest size. A coupling is the size of eQVzz/h, for the isotope's tabulated quadrupole moment Q (Stone, IAEA, INDC(NDS)-0833, 2021, and for Bi arXiv:2503.19488). The gradients are calculated with harder PAW data than usual, which can change the gradients at elements other than Bi by about a tenth.", "Spin–orbit coupling is left out, which can move the gradients at and beside Bi. In our tests it moved some heavy elements' by next to nothing, and Bi's in Bi₂Se₃ by over half."], "caution": "Some of these results are doubtful; see the notes after them.", "structure": {"cell": {"a": 11.982, "b": 3.263, "c": 5.837, "beta": 108.3}, "sites": [["Bi", "4i", 0.0752, 1, 0.2636], ["P", "4i", 0.2731, 1, 0.1345]], "relaxed_in": "r²SCAN+rVV10", "starting_structure": "a calculated one from the Alexandria database"}, "values": {"sites": {"Bi": {"Vzz_1e21_V_per_m2": -24.3, "asymmetry": 0.98, "isotope": "209Bi", "quadrupole_coupling_size_MHz": 248, "highest_NQR_line_MHz": 37.9}, "P": {"Vzz_1e21_V_per_m2": -5.5, "asymmetry": 0.34}}}, "ground_state": {"method": "r²SCAN+rVV10", "program": "dft", "energy_above_hull_meV_per_atom": 53, "magnetic_order": "none"}, "notes_on_the_results": {"notes": ["By Löwdin's projections, Bi's p orbital along the axis of Vzz holds 1.06 electrons, and the two across it 0.95 each on average. These counts move charge from anions to cations, so they compare only between sites with like neighbours, and to about 0.03 electron. In our tests an imbalance of under 0.2 electron followed the gradient poorly.", "At P, a coarser mesh of k-points may change the gradient by up to a quarter, or by 0.04 × 10²¹ V/m² where it is small.", "Where the asymmetry is near 1, Vzz's sign and axis say little.", "The remaining notes are on the crystal's structure and ground state.", "The crystal's relaxation began in space group P-1 with 4 atoms in the primitive cell, and ended within 0.03 Å of the higher symmetry of space group C2/m.", "Spin–orbit coupling takes the ground state's density of states at the Fermi level from 0.13 to 0.17 per eV per atom."]}, "run_times": {"this_property": ["r²SCAN+rVV10 single point with electric field gradients, 2 runs (4 atoms, 800 eV cutoff): 80 s (3,900 k-points) and 4.2 min (9,856 k-points) on 16 vCPUs (Intel Xeon).", "r²SCAN+rVV10 single point (4 atoms, 2,040 k-points): 18 s on 16 vCPUs (AMD EPYC).", "Together these used 93 vCPU-minutes."]}}